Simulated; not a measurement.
{"formula": "Ba2Ni2Sn2N", "space_group": "C2/m", "property": "orbital make-up of the electronic states", "method": {"name": "r²SCAN, with Löwdin's projections of the states", "program": "our DFT code", "known_error": "In our tests on 61 crystals, our DFT code and VASP agreed within 0.05 eV on a centre and 1 point on a share nine times in ten, but another choice of orbitals often changes a share by 10 to 60% of itself, and typically moves a centre by 0.1 eV, or by 0.3 for an early metal's d and 0.7 for a metal's p."}, "notes": ["Our DFT code projects the states on free atoms' orbitals, made orthogonal by Löwdin's method, and our own script averages over energy, so counts and shares are approximate.", "A shell's centre is the mean energy of the middle 80% of its filled states, over all its element's atoms, and its marks are the means around their 10% and 90% points. Its count includes its share of the bonds, so a formally empty shell has one too.", "What a shell has below the lowest energy that is counted, as in the 2s bands of N, O and F, is left out, so its count can be short.", "Energies are from the Fermi level, and states are counted down to −12 eV, or −17 for Ba 5p and Sn 5s. A shell may have gaps between its marks, so its centre is a mean and needn't be a level. Weight in a distant band can pull a mark far out, and the centre too.", "Densities of states are of both spins, and are converged to about 5%, except beside narrow peaks and in dips. Those at the Fermi level are averaged over about 0.1 eV, so beside a steep edge they take in its tail.", "The rest of the states lies in shells that aren't named, such as most elements' outer s, or in no orbital, as between the atoms. Most metals' empty p shells aren't projected on, so their neighbours' counts and shares take in part of that weight.", "The empty d shell of Ba is projected on for the shares, and not for the counts.", "The d shell of Ba is wide enough to take in part of the neighbours' states, so its weight at the Fermi level can be too high.", "These states are calculated without spin–orbit coupling, which would split Ba 5p and Sn 5p."], "values": {"filled_shells": {"Ba 5p": {"electrons_per_atom": 6.0, "centre_eV": -13.69, "lower_mark_eV": -14.0, "upper_mark_eV": -13.2}, "Ni 3d": {"electrons_per_atom": 8.7, "centre_eV": -2.2, "lower_mark_eV": -4.3, "upper_mark_eV": -1.0}, "Sn 5s": {"electrons_per_atom": 1.6, "centre_eV": -7.37, "lower_mark_eV": -9.2, "upper_mark_eV": -3.8}, "Sn 5p": {"electrons_per_atom": 3.2, "centre_eV": -2.32, "lower_mark_eV": -4.6, "upper_mark_eV": -0.5}, "N 2p": {"electrons_per_atom": 4.4, "centre_eV": -4.23, "lower_mark_eV": -6.0, "upper_mark_eV": -0.9}}, "states_at_the_fermi_level_per_eV_per_atom": 0.43, "mean_states_per_eV_per_atom_in_ranges_from_the_fermi_level": {"−1.5 to 0 eV": 0.66, "−0.3 to 0 eV": 0.45, "0 to 0.3 eV": 0.52, "0 to 1.5 eV": 0.48}, "shares_at_the_fermi_level_percent": {"Ni 3d": 31, "Sn 5p": 29, "Ba 5d": 23, "N 2p": 9, "Sn 5s": 2, "the rest": 7}, "states_at_the_fermi_level_per_eV_per_atom_of_its_element": {"Ba 5d": 0.34, "Ni 3d": 0.47, "Sn 5s": 0.023, "Sn 5p": 0.43, "N 2p": 0.28}}, "structure": {"cell": {"a": 12.719, "b": 4.253, "c": 7.756, "beta": 125.27}, "sites": [["Ba", "4i", 0.4427, 0, 0.189], ["Ni", "4i", 0.1556, 0, 0.2275], ["Sn", "4i", 0.207, 0, 0.6044], ["N", "2a", 0, 0, 0]], "relaxed_in": "r²SCAN", "starting_structure": "a calculated one from the Alexandria database"}, "ground_state": {"method": "r²SCAN", "program": "our DFT code", "energy_above_hull_meV_per_atom": 0, "magnetic_order": "none"}, "notes_on_the_results": {"notes": ["Within 1.5 eV of the Fermi level the density of states, per eV and atom and averaged over about 0.1 eV, is highest (1.09) at the lower end of that range. Within 1.5 eV of the Fermi level it is lowest (0.37) at +1.30 eV."]}, "run_times": {"this_property": ["Our DFT code, r²SCAN single point with density of states, 2 runs (7 atoms, 10×10×10 k-mesh, 18×18×18 k-mesh for the density of states): 91 s to 2.0 min each on 16 vCPUs (AMD EPYC).", "Of these, the runs added for the analysis of the shells (methods run: r²SCAN) used 24 vCPU-minutes.", "Of these, the runs added for the analysis of the Fermi level (methods run: r²SCAN) used 33 vCPU-minutes.", "A calculation may also rest on runs that weren't added for it."]}}